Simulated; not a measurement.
{"formula": "TlCuNpTe3", "space_group": "Cmcm", "property": "orbital make-up of the electronic states", "method": {"name": "r²SCAN+rVV10, with Löwdin's projections of the states", "program": "our DFT code", "known_error": "In our tests on 61 crystals, our DFT code and VASP agreed within 0.05 eV on a centre and 1 point on a share nine times in ten, but another choice of orbitals often changes a share by 10 to 60% of itself, and typically moves a centre by 0.1 eV, or by 0.3 for an early metal's d and 0.7 for a metal's p."}, "notes": ["Our DFT code projects the states on free atoms' orbitals, made orthogonal by Löwdin's method, and our own script averages over energy, so counts and shares are approximate.", "A shell's centre is the mean energy of the middle 80% of its filled states, over all its element's atoms, and its marks are the means around their 10% and 90% points. Its count includes its share of the bonds, so a formally empty shell has one too.", "In reality the 5f states of Np are much changed by spin–orbit coupling and by correlation, which are left out, so their figures are only a rough guide.", "The shares of the highest filled and the lowest empty state are means over any states that are degenerate with them. Those within 0.3 eV can differ, since a flatter band nearby can outweigh that state.", "The rest of the states lies in shells that aren't named, such as most elements' outer s, or in no orbital, as between the atoms. Most metals' empty p shells aren't projected on, so their neighbours' counts and shares take in part of that weight.", "The d shell of Np is wide enough to take in part of the neighbours' states, so its weight in the filled states can be too high.", "These states are calculated without spin–orbit coupling, which would split Te 5p and Tl 6p.", "The remaining notes are on the crystal's structure and ground state.", "A partly filled 5f shell has several states in r²SCAN, and a calculation can end in one that is up to 0.1 eV per atom above the lowest, with another gap and another ranking of the magnetic orders.", "The ground state's moments on neptunium are the spins alone, without the orbital moments that spin–orbit coupling brings. The real moments on neptunium, and their order, may be quite different, or they may vanish.", "With moments on an open 5f shell, the gap in r²SCAN+rVV10 was typically one to two thirds of HSE06's in our tests, both without spin–orbit coupling, which may narrow them.", "r²SCAN+rVV10 can choose the wrong magnetic order, or give one to a crystal that really has none."], "caution": "The crystal's structure or ground state is in some doubt; see the notes after the results.", "values": {"filled_shells": {"Tl 6s": {"electrons_per_atom": 1.9, "centre_eV": -4.75, "lower_mark_eV": -5.8, "upper_mark_eV": -1.4}, "Tl 6p": {"electrons_per_atom": 1.1, "centre_eV": null, "lower_mark_eV": null, "upper_mark_eV": -1.0}, "Cu 3d": {"electrons_per_atom": 9.8, "centre_eV": -2.14, "lower_mark_eV": -3.0, "upper_mark_eV": -0.9}, "Np 6d": {"electrons_per_atom": 2.5, "centre_eV": null, "lower_mark_eV": null, "upper_mark_eV": -0.9}, "Np 5f": {"electrons_per_atom": 4.0, "centre_eV": -0.99, "lower_mark_eV": -1.8, "upper_mark_eV": -0.4}, "Te 5s": {"electrons_per_atom": 1.7, "centre_eV": -10.63, "lower_mark_eV": -11.4, "upper_mark_eV": -8.2}, "Te 5p": {"electrons_per_atom": 4.4, "centre_eV": -2.15, "lower_mark_eV": -4.2, "upper_mark_eV": -0.5}}, "shares_within_0.3_eV_of_the_valence_band_top_percent": {"Te 5p": 49, "Np 5f": 23, "Cu 3d": 16, "Tl 6s": 4, "Np 6d": 3, "Tl 6p": 1, "Te 5s": 1, "the rest": 2}, "shares_within_0.3_eV_of_the_conduction_band_bottom_percent": {"Np 5f": 75, "Te 5p": 15, "Np 6d": 3, "Cu 3d": 2, "Tl 6p": 1, "Te 5s": 1, "the rest": 2}, "shares_of_the_highest_filled_state_percent": {"Te 5p": 51, "Np 5f": 19, "Tl 6s": 15, "Cu 3d": 12, "Te 5s": 1, "the rest": 2}, "shares_of_the_lowest_empty_state_percent": {"Np 5f": 80, "Te 5p": 7, "Np 6d": 5, "Tl 6p": 3, "Cu 3d": 2, "Te 5s": 1, "the rest": 1}}, "structure": {"cell": {"a": 4.29, "b": 15.106, "c": 11.3}, "sites": [["Tl", "4c", 0, 0.2486, 0.25], ["Cu", "4c", 0, 0.5332, 0.25], ["Np", "4a", 0, 0, 0], ["Te", "4c", 0, 0.9298, 0.25], ["Te", "8f", 0, 0.3643, 0.564]], "relaxed_in": "r²SCAN+rVV10", "starting_structure": "a calculated one from the Open Quantum Materials Database"}, "ground_state": {"method": "r²SCAN+rVV10", "program": "our DFT code", "energy_above_hull_meV_per_atom": 7, "magnetic_order": "antiferromagnetic"}, "notes_on_the_results": {"notes": ["Part of Tl 6p lies far down, among the s bands, which pull its lower mark down to −10.8 eV, and can pull its centre too, which comes out at −3.97 eV, so neither is given as a value.", "Part of Np 6d lies far down, among the s bands, which pull its lower mark down to −10.4 eV, and can pull its centre too, which comes out at −3.19 eV, so neither is given as a value.", "Energies are from the valence-band top, and states are counted down to −12 eV, or −17 for Tl 6s, Tl 6p, Np 6d, Te 5s and Te 5p. A shell may have gaps between its marks, so its centre is a mean and needn't be a level. Weight in a distant band can pull a mark far out, and the centre too.", "The remaining notes are on the crystal's structure and ground state.", "The ground state's band edges weren't searched for again with spin–orbit coupling, so its gap with that may be too wide."]}, "run_times": {"this_property": ["Our DFT code, r²SCAN+rVV10 single point with density of states (24 atoms, 48 k-points, 280-point k-mesh for the density of states, spin-polarised): 9.2 min on 16 vCPUs (AMD EPYC)."]}}